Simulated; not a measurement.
{"what": "The passage of one H₂ molecule from the gas through monolayer 1T-PtSe₂ with no defect.", "series": ["Gases through monolayer 1T-PtSe₂ with no defect (the gas changes)", "H₂ through openings in monolayer 1T-PtSe₂ (the opening changes)", "H₂ through sheets with no defect (the sheet changes)"], "method": "Plane-wave PAW DFT in VASP 6.6.1, with Gaussian smearing of 0.01 eV, and a correction of the energy for the cell's dipole. Structures, and every value that names no other method, are from r²SCAN+rVV10 on Γ alone, at its own lattice constant. Structures, paths and vibrations are on quicker settings (450 eV, coarser grids and softer datasets), and the values under energies are single points at 500 eV. At each minimum and top the next lower total moment was tried too. So was the next higher, if the free guest and the empty sheet have that much, if moments were opposed, or if the gap for turning a spin was under 1.2 eV. Where a low-lying state had two or more unpaired electrons on separate atoms, one start with those opposed was tried as well. The values of HSE06+D3(BJ), rev-vdW-DF2, RPBE+D3(0) are single points at those structures, from r²SCAN+rVV10's lowest spin state and any of another total within 0.4 eV, and not their own minima or saddles. D3 is added by the library dftd3, with no three-body term. Each value under energies includes the change that r²SCAN+rVV10 gave on a shifted 2×2 k-mesh. The periodic cell is neutral, with one guest, and the sheet free-standing, with no substrate or field. Spin is collinear, with no spin–orbit coupling. Energies are static, with no zero-point or thermal terms, except where they say so.", "search": "The learned potential PET-MAD-S 1.6 proposed the structures. It relaxed the gas from 36 random places and turns within the sheet, each at a fixed height and within 2.0 Å of the cell's middle, and from ten above it. From 4 of the lowest of those in which the gas and the sheet stayed whole, it pulled the gas out to both sides, which gave no whole way through. Minima were relaxed in r²SCAN+rVV10 with every atom free and the cell fixed. No way was tried on which the gas comes out in pieces or changes atoms with the sheet, and reactions weren't searched for, so a lower route or minimum may exist.", "lab_check": "This kind missed four of its five marks against measurements, in r²SCAN+rVV10, one of them only for want of two rates. The barriers out of bilayer silica's cage for Ar, Kr and Xe are 1% under, 11% over and 22% over those that we infer from release temperatures on Ru (Zhong et al., Adv. Funct. Mater. 29, 1806583), so their rise from Ar to Xe is 57% too steep. Ten wells on graphene are 19% deeper in all than values scaled from graphite's, and neon's twice as deep. Three wells' heights are within 4%. Of twelve measured limits on rates through perfect sheets, ten are met, and for two we have no rate. We found no measured barrier for a known vacancy, boundary or hole, so those are unchecked.", "known_errors": "The search can miss a lower path or minimum. Eight random cases were searched again, harder and from another seed: seven gave the same within 2 meV, and one a top 16% higher. In cells 1.8 times as large, three cases on graphene and h-BN had tops and wells within 7%. The other functionals are at the main one's lattice constant, so part of their spread is strain. In graphene and h-BN, RPBE gains about 0.8 eV for each Å by which the sheet's bonds lengthen in all, which can be most of a low barrier, and rev-vdW-DF2 a third of that. On the chalcogenides that turns the relaxations' noise into up to 0.01 eV, or all of helium's well. ", "definitions": "Energies count from the free, relaxed gas and the empty sheet, unless they say otherwise. The path runs from above the sheet to below it. A height is that of the gas's centre of mass over the sheet's middle plane, as that lies about the opening. A well is a minimum in which the gas is whole, and none of its atoms lies within 1.2 times their covalent radii's sum of one of the sheet's. A minimum that fails that test counts as bonded, but for a noble gas's. The energy that is simply called the well's is that of the lowest before the path's first hump, or where the faces are alike, of any deeper one after its last, whose mirror image would come first. One within the opening is any between the first and last humps, and can lie outside the sheet. The contacts are the shortest, and the tightest for the atoms' covalent radii, and needn't be whole shells. An element's widening is the mean move, away from the gas and within the sheet's plane, of its atom that is nearest to the gas and any up to 0.3 Å further. A tilt is the angle of the molecule's axis from the upward normal.", "empty_sheet": {"cell": "Pt16Se32", "lattice_constant_A": 3.688, "faces_are_alike": true, "widest_straight_channel_radius_to_the_nuclei_A": 1.22, "cell_moment_muB": 0, "gap_between_the_cells_levels_at_Γ_eV": {"r²SCAN+rVV10": 1.55, "HSE06+D3(BJ)": 1.93}}, "free_gas": {"bonds_A": ["H–H 0.742"], "moment_muB": 0}, "outcome": "There is no barrier to give, as the learned potential found no way on which the gas came through whole and left the sheet's atoms in their places. DFT didn't test that.", "energies": {"well_over_the_free_gas_eV": {"r²SCAN+rVV10": -0.027, "HSE06+D3(BJ)": -0.066, "rev-vdW-DF2": -0.037, "RPBE+D3(0)": -0.05}}, "agreement": {"well_over_the_free_gas": "The 4 functionals span 0.039 eV (144% of r²SCAN+rVV10's value), and agree on the sign."}, "well": {"height_A": 4.46, "tilt_degrees": 71, "own_bonds_A": ["H–H 0.742"], "closest_contacts_A": ["H to Se 3.42", "H to Se 3.81"], "bader_charge_e": 0.0, "largest_move_of_a_sheet_atom_A": 0.0, "cell_moment_muB": 0, "gap_between_the_cells_levels_at_Γ_eV": {"r²SCAN+rVV10": 1.55, "HSE06+D3(BJ)": 1.93}}, "structures": {"about": "Cartesian positions in Å, from r²SCAN+rVV10, of the guest and then of 24 of the sheet's atoms about its way.", "cell": [[14.754, 0.0, 0.0], [-7.377, 12.777, 0.0], [0.0, 0.0, 17.0]], "empty": ["Pt -0.92 1.60 0.00", "Se 0.92 0.53 1.33", "Se -0.92 -0.53 -1.33", "Se -0.92 3.73 1.33", "Se -2.77 2.66 -1.33", "Pt 2.77 -4.79 0.00", "Pt 0.92 -1.60 0.00", "Se 2.77 -2.66 1.33", "Se 0.92 -3.73 -1.33", "Pt 2.77 1.60 0.00", "Se 4.61 0.53 1.33", "Se 2.77 -0.53 -1.33", "Pt 0.92 4.79 0.00", "Se 2.77 3.73 1.33", "Se 0.92 2.66 -1.33", "Pt 4.61 -1.60 0.00", "Se -4.61 -2.66 1.33", "Pt -4.61 1.60 0.00", "Se -2.77 0.53 1.33", "Se -4.61 -0.53 -1.33", "Pt -0.92 -4.79 0.00", "Pt -2.77 -1.60 0.00", "Se -0.92 -2.66 1.33", "Se -2.77 -3.73 -1.33"], "well": ["H -0.72 -0.56 4.58", "H -1.33 -0.22 4.34", "Pt -0.92 1.60 0.00", "Se 0.92 0.53 1.33", "Se -0.92 -0.53 -1.33", "Se -0.92 3.73 1.33", "Se -2.77 2.66 -1.33", "Pt 2.77 -4.79 0.00", "Pt 0.92 -1.60 0.00", "Se 2.77 -2.66 1.33", "Se 0.92 -3.73 -1.33", "Pt 2.77 1.60 0.00", "Se 4.61 0.53 1.33", "Se 2.77 -0.53 -1.33", "Pt 0.92 4.79 0.00", "Se 2.77 3.73 1.33", "Se 0.92 2.66 -1.33", "Pt 4.61 -1.60 0.00", "Se -4.61 -2.66 1.33", "Pt -4.61 1.60 0.00", "Se -2.77 0.53 1.33", "Se -4.61 -0.53 -1.33", "Pt -0.92 -4.79 0.00", "Pt -2.77 -1.60 0.00", "Se -0.92 -2.66 1.33", "Se -2.77 -3.73 -1.33"]}, "run_times": ["r²SCAN+rVV10 relaxations of the perfect sheet's unit in VASP, at eight lattice constants (3 atoms): 648 s on 8 vCPUs (AMD EPYC).", "r²SCAN+rVV10 relaxation in VASP, with any trials of other spin states, 2 runs (48 to 50 atoms): 183 to 388 s each on 32 vCPUs (AMD EPYC, Intel Xeon).", "r²SCAN+rVV10 relaxation in VASP, with any trials of other spin states (2 atoms): 126 s on 8 vCPUs (AMD EPYC).", "a search for resting places and paths, by the learned potential PET-MAD-S 1.6 (50 atoms): 194 s on 8 vCPUs (Intel Xeon).", "single points in VASP, with any trials of other spin states, by r²SCAN+rVV10, rev-vdW-DF2, RPBE+D3(0), 2 runs (48 to 50 atoms): 1,020 to 2,007 s each on 16 vCPUs (AMD EPYC).", "single points in VASP, with any trials of other spin states, by r²SCAN+rVV10, HSE06+D3(BJ), 2 runs (48 to 50 atoms): 375 to 383 s each on 32 vCPUs (AMD EPYC).", "the guest's vibrations by finite differences, in r²SCAN+rVV10, in VASP (2 atoms): 444 s on 8 vCPUs (Intel Xeon).", "single points in VASP, with any trials of other spin states, by r²SCAN+rVV10, rev-vdW-DF2, RPBE+D3(0) (2 atoms): 162 s on 8 vCPUs (AMD EPYC).", "single points in VASP, with any trials of other spin states, by r²SCAN+rVV10, HSE06+D3(BJ) (2 atoms): 115 s on 8 vCPUs (AMD EPYC).", "single points in VASP, with any trials of other spin states, by r²SCAN+rVV10 (2 atoms): 59 s on 8 vCPUs (Intel Xeon)."]}